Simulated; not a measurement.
{"formula": "Ca2ZrSnO6", "space_group": "R3", "property": "Seebeck coefficient against doping and temperature", "of": {"carriers": "holes"}, "method": {"name": "Boltzmann equation at a constant relaxation time, on HSE06's bands with spin–orbit coupling, as our own script fitted them to its levels and r²SCAN's", "program": "The DFT code and BoltzTraP2 26.3.1", "known_error": "In our only tests with gaps over 1 eV in r²SCAN, on three oxides and TiCoSb, whose gaps reach 2.2 eV, it fell short of all 14 measured coefficients, typically by a third."}, "notes": ["BoltzTraP2 interpolated the bands from 286 k-points that symmetry leaves distinct, and misses further points near the edges by about 1 meV.", "Each mass is that of one parabolic band with as many holes and the same conductivity or Seebeck coefficient.", "The values without an axis are for grains of all orientations side by side.", "While one sign of carrier conducts, the coefficient depends on how the relaxation time changes with energy, and not on its length. The second set of values has scattering in proportion to the density of states, which in doped crystals missed measurements by more, nearly always falling short, and sometimes had the wrong sign.", "Doping only moves the Fermi level in the static crystal's bands, which is crude at 10²¹ per cm³. Phonon drag and polarons are left out, and whether the crystal can be so doped or so heated isn't calculated.", "The remaining notes are on the crystal's structure and ground state.", "The gap in r²SCAN is typically 20 to 30% too narrow, by our tests."], "caution": "Some of these results are doubtful; see the notes after them.", "structure": {"cell": {"a": 5.631, "c": 14.148}, "sites": [["Ca", "3a", 0, 0, 0], ["Ca", "3a", 0, 0, 0.4991], ["Zr", "3a", 0, 0, 0.2274], ["Sn", "3a", 0, 0, 0.7259], ["O", "9b", 0.0771, 0.344, 0.799], ["O", "9b", 0.0805, 0.732, 0.3002]], "relaxed_in": "r²SCAN", "starting_structure": "a calculated one from the Alexandria database"}, "values": {"net_doping_per_cm3": [1e+18, 1e+19, 1e+20, 1e+21], "seebeck_coefficient_microvolt_per_K": {"300 K": [815, 616, 418, 223], "600 K": [881, 683, 485, 287], "900 K": [926, 727, 529, 332]}, "seebeck_coefficient_with_scattering_by_density_of_states_microvolt_per_K": {"300 K": [766, 568, 370, 183], "600 K": [865, 667, 469, 275], "900 K": [920, 722, 523, 327]}, "seebeck_coefficient_by_axis_microvolt_per_K": {"a": {"300 K": [813, 615, 417, 220], "600 K": [870, 672, 474, 275], "900 K": [913, 715, 517, 319]}, "c": {"300 K": [818, 620, 422, 229], "600 K": [906, 707, 509, 313], "900 K": [949, 751, 553, 355]}}, "conductivity_over_relaxation_time_1e18_per_ohm_m_s": {"300 K": [0.005, 0.05, 0.5, 4.7], "600 K": [0.0033, 0.033, 0.33, 3.2], "900 K": [0.0027, 0.027, 0.27, 2.6]}, "conductivity_over_relaxation_time_by_axis_1e18_per_ohm_m_s": {"a": {"300 K": [0.0055, 0.055, 0.55, 5.1], "600 K": [0.0034, 0.034, 0.34, 3.3], "900 K": [0.0026, 0.026, 0.26, 2.5]}, "c": {"300 K": [0.0041, 0.041, 0.41, 3.8], "600 K": [0.0031, 0.031, 0.3, 3.0], "900 K": [0.0028, 0.028, 0.28, 2.8]}}, "fermi_level_below_the_valence_band_top_eV": {"300 K": [-0.19, -0.13, -0.07, -0.01], "600 K": [-0.44, -0.32, -0.2, -0.07], "900 K": [-0.69, -0.52, -0.34, -0.15]}, "conductivity_mass_in_electron_masses": {"300 K": [5.6, 5.6, 5.6, 6.0], "600 K": [8.6, 8.6, 8.6, 8.9], "900 K": [10, 10, 11, 11]}, "seebeck_mass_in_electron_masses": {"300 K": [12, 12, 12, 12], "600 K": [10, 10, 10, 9.9], "900 K": [9.5, 9.5, 9.5, 9.4]}, "highest_power_factor_over_relaxation_time_1e10_W_per_m_K2_s": {"300 K": 23, "600 K": 26, "900 K": 29}, "doping_at_that_power_factor_per_cm3": {"300 K": 1e+21, "600 K": 1e+21, "900 K": 1e+21}, "seebeck_coefficient_at_that_power_factor_microvolt_per_K": {"300 K": 223, "600 K": 287, "900 K": 332}, "gap_of_these_bands_eV": 5.99}, "ground_state": {"method": "r²SCAN", "program": "dft", "energy_above_hull_meV_per_atom": 21, "magnetic_order": "none"}, "notes_on_the_results": {"notes": ["The holes are so heavy that they may hop rather than move in bands, which the calculation assumes.", "The bands are r²SCAN's, corrected by a fit to HSE06's own levels at 41 k-points. Near the edges the fit misses a point that is left out of it by about 4 meV, on average.", "The bands have a gap of 5.99 eV, against a gap of 4.91 eV in r²SCAN with spin–orbit coupling.", "Within 0.3 eV of their top, the valence bands have maxima at a point near k = (0.36, −0.32, 0.57) (6 valleys), at the zone-boundary point k = (0.5, 0, 0.5) (3 valleys, 0.01 eV lower), at the zone-boundary point k = (0.5, 0, 0.5) (3 valleys, 0.08 eV lower), at the zone-boundary point k = (0, 0, 1.5) (one valley, in one spin–orbit branch, 0.12 eV lower) and further off at other points. Here k is in the reciprocal axes of the conventional cell. Valleys with a barrier of under 15 meV between them count as one. Where the coupling parts the spins, a valley that is named for a point may lie beside it.", "The highest power factor is sought among the dopings of 10¹⁷ to 10²¹ per cm³ that give the coefficient the carriers' own sign, and leave the Fermi level within 0.5 eV of the gap. At 300, 600 and 900 K it is still rising at one of those limits.", "The remaining notes are on the crystal's structure and ground state.", "The crystal lies 21 meV per atom above another structure of this formula, one from our own calculations in space group P2_1/c."]}, "run_times": {"this_property": ["r²SCAN+SOC single point with band energies, 4 runs (10 atoms, 4×4×4 k-mesh): from 15 s (bands at 60 k-points) to 37 s (bands at 69 k-points) on 16 vCPUs (Intel Xeon), summing to 1.9 min.", "r²SCAN+SOC single point with band energies, 3 runs (10 atoms, 4×4×4 k-mesh): from 14 s (bands at 3 k-points) to 21 s (bands at 10 k-points) on 4 vCPUs (Intel Xeon), summing to 53 s.", "Gaussian-process model of a hybrid's correction to the bands, 3 runs: 2 to 4 s each on 4 vCPUs (Intel Xeon), summing to 8 s.", "HSE06+SOC single point with band energies, 2 runs (10 atoms, 50 k-points, light settings): 2.9 min (bands at 18 k-points) and 2.9 min (bands at 13 k-points) on 16 vCPUs (Intel Xeon).", "BoltzTraP2, band interpolation and Boltzmann transport (10 atoms, 24 bands, 286 irreducible k-points): 13 s on 4 vCPUs (Intel Xeon).", "BoltzTraP2, band interpolation and search for valleys (10 atoms, 24 bands, 286 irreducible k-points): 4 s on 4 vCPUs (Intel Xeon).", "Together these used 2.1 vCPU-hours."]}}